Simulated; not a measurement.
{"formula": "Ni3Sn4", "space_group": "C2/m", "property": "relaxed structure and ground state", "method": {"name": "r²SCAN", "program": "dft", "spin_orbit_shift_from": {"band gap": "r²SCAN+SOC", "formation energy": "r²SCAN+SOC"}, "in_general": "The crystal is relaxed with density functional theory in a plane-wave PAW code, using r²SCAN, a meta-GGA functional, with spin. DFT starts from a learned potential's guess (PET-MAD or PET-OMat) where that lies near the starting structure, and from the starting structure too where the guess goes far. A few collinear magnetic orders are tried wherever a moment survives, and the relaxation keeps the starting symmetry unless such an order lowers it. All this is at 0 K, for perfectly ordered crystals, without zero-point energy, spin–orbit coupling, a Hubbard U or long-range dispersion forces.", "caveats": ["Grey tin, the reference for Sn, really lies about 0.02 eV per atom below white tin, the metal (Mehl et al., arXiv:2010.07168), and r²SCAN makes that 0.13. So a metal's formation energy can be about 0.1 eV too high for each Sn atom, as our fit to measured intermetallics also finds, with a wide scatter. That changes its energy above competing phases only as far as elemental Sn is one of those competing phases."]}, "notes": ["Grey tin, the reference for Sn, really lies about 0.02 eV per atom below white tin, the metal (Mehl et al., arXiv:2010.07168), and r²SCAN makes that 0.13. So a metal's formation energy can be about 0.1 eV too high for each Sn atom, as our fit to measured intermetallics also finds, with a wide scatter. That changes its energy above competing phases only as far as elemental Sn is one of those competing phases."], "values": {"volume_Å3_per_atom": 17.74, "density_g_per_cm3": 8.71, "formation_energy_eV_per_atom": -0.173, "cohesive_energy_eV_per_atom": 4.03, "band_gap_eV": 0.0, "formation_energy_with_spin_orbit_eV_per_atom": -0.17, "band_gap_with_spin_orbit_eV": 0.0, "magnetic_order": "none"}, "structure": {"cell": {"a": 12.181, "b": 4.06, "c": 5.2, "beta": 105.09}, "sites": [["Ni", "2a", 0, 0, 0], ["Ni", "4i", 0.2154, 0, 0.3362], ["Sn", "4i", 0.1722, 0, 0.8126], ["Sn", "4i", 0.4274, 0, 0.6864]], "relaxed_in": "r²SCAN", "starting_structure": "a measured one from the Crystallography Open Database", "before_relaxation": {"space_group": "C2/m", "cell": {"a": 12.214, "b": 4.06, "c": 5.219, "beta": 105}, "sites": [["Ni", "2a", 0, 0, 0], ["Ni", "4i", 0.2147, 0, 0.3369], ["Sn", "4i", 0.1718, 0, 0.8123], ["Sn", "4i", 0.4286, 0, 0.6864]]}}, "measured": ["Measured at an unlisted temperature: a = 12.214 Å, b = 4.060 Å, c = 5.219 Å and β = 105.00° (Jeitschko and Jaberg, Acta Crystallographica B 38, 598, 1982; COD 2106093). The relaxed volume is 0.7% smaller. In the measured cell, the relaxed fractional coordinates put every atom within 0.02 Å of its measured place."], "notes_on_the_results": {"notes": ["Relaxed Ni₃Sn₄: space group C2/m, 7 atoms in the primitive cell, 17.74 Å³ per atom, 8.71 g/cm³", "Neighbours: Ni1 has 6 Sn (2 at 2.53 and 4 at 2.61 Å) and 2 Ni at 2.75 Å. Ni2 has 7 Sn at 2.64 to 2.75 Å and 3 Ni (2 at 2.64 and 1 at 2.75 Å). Sn1 has 5 Ni at 2.53 to 2.67 Å and 5 Sn (2 at 3.10, 2 at 3.27 and 1 at 3.34 Å). Sn2 has 5 Ni (2 at 2.61, 2 at 2.66 and 1 at 2.75 Å) and 5 Sn at 2.95 to 3.34 Å.", "Formation energy: −0.173 eV per atom, from ferromagnetic fcc Ni (space group Fm-3m) and grey Sn (space group Fd-3m).", "Magnetism: no moments. No lower state came from starting with parallel spins.", "Band gap (r²SCAN): none, so it is a metal. The density of states at the Fermi level, averaged over about 0.1 eV, is 0.39 per eV per atom.", "In r²SCAN it is a metal with spin–orbit coupling and without it. The coupling raises the density of states at the Fermi level by 0.01 per eV per atom, to 0.40.", "In r²SCAN the coupling raises the formation energy by 0.003 eV per atom, to −0.170."]}, "run_times": {"this_calculation": ["r²SCAN single point, 4 runs (7 atoms): from 17 s (280 k-points, light settings) to 36 s (280 k-points, spin-polarised, light settings) on 4 vCPUs (Intel Xeon), summing to 1.9 min.", "r²SCAN single point (7 atoms, 768 k-points): 6 s on 16 vCPUs (AMD EPYC).", "r²SCAN relaxation (7 atoms, 315 k-points, 5 steps): 7 s on 16 vCPUs (AMD EPYC).", "r²SCAN single point with band energies (7 atoms, 392 k-points, bands at 540 k-points): 10 s on 16 vCPUs (AMD EPYC).", "r²SCAN single point with density of states (7 atoms, 243 k-points, 1,944-point k-mesh for the density of states): 5 s on 16 vCPUs (AMD EPYC).", "r²SCAN+SOC single point with density of states (7 atoms, 243 k-points, 1,944-point k-mesh for the density of states): 26 s on 16 vCPUs (AMD EPYC).", "Together these used 22 vCPU-minutes."]}}